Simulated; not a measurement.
{"formula": "Al2W3O12", "space_group": "Pbcn", "property": "the phonon spectrum, its stability, and the vibrational entropy and zero-point energy", "method": {"name": "harmonic phonons, starting from the crystal as relaxed in r²SCAN", "program": "dft", "settings": {"functional": "PBEsol"}, "run_in": "PBEsol", "as_run": ["The crystal was first relaxed again in that method, from 15.41 to 15.57 Å³ per atom.", "The LO–TO splitting is from Born charges and ε∞ found by perturbation theory with PBEsol."], "by_quantity": ["standard entropy: PBEsol, harmonic, at 298 K, on the crystal relaxed again in that", "heat capacity: PBEsol, harmonic, at constant volume, at 298 K, on the crystal relaxed again in that", "highest phonon at Γ without LO–TO splitting: PBEsol, harmonic, on the crystal relaxed again in that"], "in_general": "Force constants come from frozen waves, after relaxing the crystal again if the functional is another, and the LO–TO splitting from Born charges. Anharmonicity is left out, so a structure that heat keeps stable can have imaginary modes. Soft modes depend strongly on the cell, and therefore on the functional. Nine in ten simple crystals' entropies lie within 6% of measured ones (76 tests; CRC Handbook; Robie and Hemingway, 1995). The DFT code gives the forces and Born charges. Our own scripts find the force constants and frequencies at the calculated wavevectors. phonopy interpolates between them, and the scripts sum over its modes."}, "notes": ["Harmonic phonons with PBEsol, by frozen waves at 8 distinct wavevectors, interpolated by phonopy from a superlattice that is at least 18 Å across. The crystal was first relaxed again in that method, from 15.41 to 15.57 Å³ per atom. The LO–TO splitting is from Born charges and ε∞ found by perturbation theory with PBEsol.", "Dispersion: the lowest and highest modes' frequencies in cm⁻¹ along three lines from Γ, in the reciprocal axes of the conventional cell, up to the wave that doubles the primitive cell. A point with * is interpolated. At ζ = 0 the modes have the field of a long wave along that line."], "structure": {"cell": {"a": 12.607, "b": 9.075, "c": 9.159}, "sites": [["Al", "8d", 0.1195, 0.2503, 0.0346], ["W", "4c", 0, 0.524, 0.25], ["W", "8d", 0.1448, 0.103, 0.3805], ["O", "8d", 0.0209, 0.1815, 0.4263], ["O", "8d", 0.0642, 0.3651, 0.8817], ["O", "8d", 0.0961, 0.4099, 0.165], ["O", "8d", 0.1394, 0.0902, 0.9076], ["O", "8d", 0.1703, 0.1369, 0.193], ["O", "8d", 0.2444, 0.1818, 0.4922]], "relaxed_in": "r²SCAN", "starting_structure": "a calculated one from the Materials Project"}, "values": {"has_no_imaginary_phonon_by_PBEsol": true, "lowest_optical_phonon_at_Γ_(negative_if_imaginary)_by_PBEsol_in_cm⁻¹": 31, "highest_phonon_at_Γ_without_the_LO_shift_by_PBEsol_in_cm⁻¹": 1039, "lowest_phonon_among_the_waves_that_double_the_cell_(negative_if_imaginary)_by_PBEsol_in_cm⁻¹": 21, "most_imaginary_phonon_(negative_or_0_if_there_is_none)_by_PBEsol_in_cm⁻¹": 0, "top_of_the_phonon_spectrum_by_PBEsol_in_cm⁻¹": 1040, "mean_phonon_frequency_by_PBEsol_in_cm⁻¹": 418, "ratio_of_the_lowest_phonon_gap's_upper_edge_to_its_lower_(1_if_there_is_no_gap)_by_PBEsol": 1.06, "zero-point_energy_by_PBEsol_in_meV_per_atom": 77.8, "vibrational_entropy_at_298_K_by_PBEsol_in_J/(K·mol_of_atoms)": 19.9, "harmonic_heat_capacity_at_298_K_by_PBEsol_in_J/(K·mol_of_atoms)": 17.8}, "notes_on_the_results": {"notes": ["Structure in PBEsol: {\"group\": \"Pbcn\", \"cell\": {\"a\": 12.678, \"b\": 9.092, \"c\": 9.183}, \"sites\": [[\"Al\", \"8d\", 0.1188, 0.2502, 0.0339], [\"W\", \"4c\", 0, 0.5244, 0.25], [\"W\", \"8d\", 0.1445, 0.1048, 0.3818], [\"O\", \"8d\", 0.0216, 0.1837, 0.4294], [\"O\", \"8d\", 0.0657, 0.364, 0.8793], [\"O\", \"8d\", 0.0947, 0.411, 0.1622], [\"O\", \"8d\", 0.139, 0.0882, 0.9095], [\"O\", \"8d\", 0.1679, 0.1384, 0.1939], [\"O\", \"8d\", 0.245, 0.1834, 0.4914]]} Neighbours: Al has 6 O at 1.87 to 1.91 Å [AlO₆ octahedron]. W1 and W2 have 4 O at 1.77 to 1.78 Å [WO₄ tetrahedron]. O1, O2, O3, O4, O5 and O6 have 1 W at 1.77 to 1.78 Å and 1 Al at 1.87 to 1.91 Å (W–O–Al 142 to 173°). The shortest Al–W distance is 3.47 Å.", "Stability: no mode is imaginary at the wavevectors that were calculated, and the interpolation finds none between them, though it can miss a weak instability to a uniform strain.", "At Γ the optical modes are at 31, 51, 55, 57, 63, 68, 68, 70, 70, 73, 74, 78, 87 (×2), 89, 90, 91, 92, 93, 98, 99, 101, 105, 105, 110, 112, 114, 117, 118, 123, 124, 124, 125, 128, 129, 129, 131, 146, 150, 153, 153, 156, 158, 159, 160, 169, 177, 187, 191, 192, 196, 202, 202, 204, 208, 212, 218, 219, 226, 226, 228, 232, 235, 240, 240, 258, 260, 261, 263, 267, 267, 271, 271, 274, 277, 279, 284, 284, 284, 286, 288, 290, 291, 291, 291, 292, 295, 301, 301, 302, 309, 310, 310, 314, 321, 323, 323, 324, 329, 333, 333, 337, 338 (×2), 338, 341, 344, 345, 350, 352, 354, 356, 358, 360, 364, 365, 367, 375, 376, 376, 377, 377, 378, 380, 380, 383, 383, 389, 392, 417, 417, 423, 425, 426, 426, 430, 432, 433, 434, 435, 438, 439, 441, 445, 457, 459, 463, 464, 468, 468, 486, 500, 502, 834, 836, 837, 838, 839, 845, 847, 848, 848, 850, 857, 878, 881, 882, 884, 887, 891, 892, 893, 894, 894, 899, 899 (×2), 900, 907, 908, 909, 909, 982, 982, 987, 999, 1005, 1015, 1016, 1017, 1020, 1021, 1024, 1024, 1025, 1027, 1033, 1033, 1036, 1038 and 1039 cm⁻¹. That is without the field of a longitudinal wave, with which the highest is 1040 cm⁻¹. No mode elsewhere is higher.", "On the zone's boundary, where a wave doubles the cell, the lowest mode at each point is 21 cm⁻¹ at q = (1/2, 1/2, 0), 27 cm⁻¹ at q = (0, 1/2, 0), 31 cm⁻¹ at q = (1/2, 0, 1/2), 31 cm⁻¹ at q = (1/2, 0, 0), 33 cm⁻¹ at q = (0, 0, 1/2), 42 cm⁻¹ at q = (1/2, 1/2, 1/2) and 50 cm⁻¹ at q = (0, 1/2, 1/2). The softest has 51% of its kinetic energy on O and 44% on W. O moves furthest. Here q is in the reciprocal axes of the conventional cell.", "Branches, with each element's share of their kinetic energy: 132 from 0 to 392 cm⁻¹ (70% O, 24% W); 24 from 416 to 513 cm⁻¹ (67% Al, 30% O); 28 from 832 to 909 cm⁻¹ (90% O); 20 from 982 to 1040 cm⁻¹ (96% O). The widest gap between them spans 319 cm⁻¹. The lowest gap runs from 392 to 416 cm⁻¹, and the frequency of its upper edge is 1.06 times that of its lower edge.", "The mean frequency is 418 cm⁻¹. By element it is 398 for Al, 209 for W and 474 for O. At 298 K the root-mean-square displacement along one axis, averaged over all directions, is 0.077 Å for Al, 0.075 Å for W and 0.121 Å for O.", "The zero-point energy is 77.8 meV per atom, and the vibrational free energy, with it, is 48 meV per atom at 298 K, −38 at 600 K and −205 at 1000 K. At 298 K the entropy is 19.9 and the heat capacity at constant volume 17.8 J/(K·mol of atoms), which is 71% of 3R. These leave out anharmonicity and thermal expansion.", "Along (ζ, 0, 0), ζ = 0: 0 (×3), 31, 51, 55, 57, 63, 68, 68, 70, 70, 73, 74, 78, 87 (×2), 89, …, 1033, 1033, 1036, 1038, 1039; ζ = 1/4*: 17, 17, 26, 41, 47, 48, 58, 59, 63, 65, 70, 74, 76, 78, 82, …, 1031, 1035, 1037, 1038, 1039; ζ = 1/2: 31 (×2), 33 (×2), 46 (×2), 59 (×2), 60 (×2), 73 (×2), 80 (×2), 83 (×2), 89 (×2), 92 (×2), 95 (×2), 99 (×2), 101 (×2), 108 (×2), 111 (×2), …, 1025 (×2), 1027 (×2), 1028 (×2), 1037 (×2), 1038 (×2).", "Along (0, ζ, 0), ζ = 0: 0 (×3), 31, 51, 55, 57, 63, 68, 68, 70, 70, 73, 74, 78, 87 (×2), 89, …, 1033, 1033, 1036, 1039, 1040; ζ = 1/4*: 23, 28, 44, 45, 48, 50, 53, 55, 60, 61, 63, 70, 72, 74, 78, …, 1032, 1034, 1036, 1038, 1039; ζ = 1/2: 27 (×2), 44 (×2), 50 (×2), 54 (×2), 65 (×2), 70 (×2), 71 (×2), 82 (×2), 83 (×2), 90 (×2), 91 (×2), 94 (×2), 106 (×2), 112 (×2), 116 (×2), …, 1022 (×2), 1024 (×2), 1029 (×2), 1036 (×2), 1037 (×2).", "Along (0, 0, ζ), ζ = 0: 0 (×3), 31, 51, 55, 57, 63, 68, 69, 70, 70, 73, 74, 78, 87 (×2), 89, …, 1033, 1033, 1036, 1038, 1039; ζ = 1/4*: 22, 28, 41, 43, 53, 57, 59, 60, 61, 66, 67, 70, 70, 71, 76, …, 1030, 1033 (×2), 1035, 1039, 1040; ζ = 1/2: 33 (×2), 51 (×2), 53 (×2), 60 (×2), 63 (×2), 69 (×2), 79 (×2), 79 (×2), 82 (×2), 89 (×2), 94 (×2), 97 (×2), 103 (×2), 105 (×2), 110 (×2), …, 1022 (×2), 1026 (×2), 1032 (×2), 1034 (×2), 1040 (×2)."]}, "run_times": {"this_calculation": ["PBEsol single point, 2 runs (68 atoms): 18 s (8 k-points) and 43 s (16 k-points) on 4 vCPUs (AMD EPYC).", "PBEsol single point, 235 runs: from 15 s (68 atoms, 36 k-points) to 99 s (136 atoms, 8 k-points) on 16 vCPUs, summing to 2.7 h.", "PBEsol relaxation (68 atoms, 8 k-points, 5 steps): 19 s on 16 vCPUs (AMD EPYC).", "PBEsol single point with band energies, 3 runs (68 atoms, 8 k-points): from 12 s (bands at 7 k-points) to 39 s (bands at 48 k-points) on 16 vCPUs, summing to 65 s.", "PBEsol DFPT permittivity and Born charges with their ground state (68 atoms, 8 k-points, further k-points of its own for the field's response): 50 s on 16 vCPUs (AMD EPYC).", "phonopy, phonon spectrum and thermal properties from given force constants (68 atoms): 22 s on 4 vCPUs (AMD EPYC).", "phonopy, phonon dispersion from given force constants (68 atoms): 5 s on 4 vCPUs (AMD EPYC).", "Together these used 44 vCPU-hours."]}}